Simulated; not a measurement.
{"formula": "CaSc3Al8", "space_group": "P3m1", "property": "orbital make-up of the electronic states", "method": {"name": "r²SCAN, with Löwdin's projections of the states", "program": "our DFT code", "known_error": "In our tests on 61 crystals, our DFT code and VASP agreed within 0.05 eV on a centre and 1 point on a share nine times in ten, but another choice of orbitals often changes a share by 10 to 60% of itself, and typically moves a centre by 0.1 eV, or by 0.3 for an early metal's d and 0.7 for a metal's p."}, "notes": ["Our DFT code projects the states on free atoms' orbitals, made orthogonal by Löwdin's method, and our own script averages over energy, so counts and shares are approximate.", "A shell's centre is the mean energy of the middle 80% of its filled states, over all its element's atoms, and its marks are the means around their 10% and 90% points. Its count includes its share of the bonds, so a formally empty shell has one too.", "Energies are from the Fermi level, and states are counted down to −17 eV. A shell may have gaps between its marks, so its centre is a mean and needn't be a level. Weight in a distant band can pull a mark far out, and the centre too.", "Densities of states are of both spins, and are converged to about 5%, except beside narrow peaks and in dips. Those at the Fermi level are averaged over about 0.1 eV, so beside a steep edge they take in its tail.", "The rest of the states lies in shells that aren't named, such as most elements' outer s, or in no orbital, as between the atoms. Most metals' empty p shells aren't projected on, so their neighbours' counts and shares take in part of that weight.", "The empty d shell of Ca is projected on for the shares, and not for the counts.", "The d shells of Ca and Sc are wide enough to take in part of the neighbours' states, so their weight in the filled states and at the Fermi level can be too high."], "caution": "The crystal's structure or ground state is in some doubt; see the notes after the results.", "values": {"filled_shells": {"Sc 3d": {"electrons_per_atom": 1.9, "centre_eV": -1.4, "lower_mark_eV": -4.5, "upper_mark_eV": -0.2}, "Al 3p": {"electrons_per_atom": 2.4, "centre_eV": -3.27, "lower_mark_eV": -7.3, "upper_mark_eV": -0.7}}, "states_at_the_fermi_level_per_eV_per_atom": 0.63, "mean_states_per_eV_per_atom_in_ranges_from_the_fermi_level": {"−1.5 to 0 eV": 0.52, "−0.3 to 0 eV": 0.58, "0 to 0.3 eV": 0.51, "0 to 1.5 eV": 0.54}, "shares_at_the_fermi_level_percent": {"Sc 3d": 49, "Al 3p": 32, "Ca 3d": 7, "the rest": 12}, "states_at_the_fermi_level_per_eV_per_atom_of_its_element": {"Ca 3d": 0.54, "Sc 3d": 1.24, "Al 3p": 0.31}}, "structure": {"cell": {"a": 5.391, "c": 8.92}, "sites": [["Ca", "1a", 0, 0, 0], ["Sc", "1a", 0, 0, 0.369], ["Sc", "1b", "1/3", "2/3", 0.5006], ["Sc", "1b", "1/3", "2/3", 0.8615], ["Al", "1c", "2/3", "1/3", 0.4347], ["Al", "1c", "2/3", "1/3", 0.9333], ["Al", "3d", 0.4962, 0.5038, 0.191], ["Al", "3d", 0.8366, 0.1634, 0.6779]], "relaxed_in": "r²SCAN", "starting_structure": "a calculated one from the Alexandria database"}, "ground_state": {"method": "r²SCAN", "program": "our DFT code", "energy_above_hull_meV_per_atom": 37, "magnetic_order": "none"}, "notes_on_the_results": {"notes": ["Within 1.5 eV of the Fermi level the density of states, per eV and atom and averaged over about 0.1 eV, is highest (0.95) at +1.40 eV. Within 1.5 eV of the Fermi level it is lowest (0.30) at +0.90 eV.", "The remaining notes are on the crystal's structure and ground state.", "Another structure of this formula, one from Alexandria in space group R3m, lies 9 meV per atom below the crystal."]}, "run_times": {"this_property": ["Our DFT code, r²SCAN single point with density of states, 2 runs (12 atoms, 256 k-points, 1,568-point k-mesh for the density of states): 22 to 23 s each on 16 vCPUs (AMD EPYC).", "Of these, the runs added for the analysis of the shells (methods run: r²SCAN) used 5.9 vCPU-minutes.", "Of these, the runs added for the analysis of the Fermi level (methods run: r²SCAN) used 6.1 vCPU-minutes.", "A calculation may also rest on runs that weren't added for it."]}}